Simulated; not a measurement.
{"formula": "BaAl2O4", "space_group": "P6_322", "property": "point defect", "of": {"defect": "O vacancy", "site": ["O", "2c", "1/3", "2/3", 0.25]}, "method": {"name": "DD-RSH-CAM supercell at one k-point, with the atoms held where r²SCAN left them after a search in PBEsol, and corrected for its size", "program": "VASP 6.6.1, with our DFT code for the band gap and the permittivities, and pydefect 0.10.1 for the correction", "known_error": "Seven anion vacancies' levels were 0.2 eV from measured ones on average."}, "notes": ["In our tests on nine oxides of Zn, Cd or main-group metals, DD-RSH-CAM's gap was always wider than the measured one, by 0.7 eV on average. So this gap may be too wide, and levels may lie nearer one edge or both than is given.", "The remaining notes are on the crystal's structure and ground state.", "The gap in r²SCAN is typically 20 to 30% too narrow, by our tests."], "caution": "Some of these results are doubtful; see the notes after them.", "values": {"host_band_gap_eV": 7.81, "stable_charges": [2, 1, 0], "further_charges_may_be_stable": true, "transition_levels": [{"charges": "+2/+1", "above_valence_band_eV": 4.32, "below_conduction_band_eV": 3.49}, {"charges": "+1/0", "above_valence_band_eV": 4.76, "below_conduction_band_eV": 3.05}]}, "structure": {"cell": {"a": 5.203, "c": 8.895}, "sites": [["Ba", "2b", 0, 0, 0.25], ["Al", "4f", "1/3", "2/3", 0.0541], ["O", "2c", "1/3", "2/3", 0.25], ["O", "6g", 0.6463, 0, 0]], "relaxed_in": "r²SCAN", "starting_structure": "a calculated one from the Materials Project"}, "ground_state": {"method": "r²SCAN", "program": "our DFT code", "energy_above_hull_meV_per_atom": 0, "magnetic_order": "none"}, "notes_on_the_results": {"notes": ["The perfect crystal gains by a distortion that a defect or a carrier set off in another calculation, so it is probably unstable at 0 K, and these numbers are for the undistorted form.", "Charges from +2 to 0 were calculated, in a supercell of 56 atoms whose images lie 10.3 Å apart. There, at one mean-value k-point, away from Γ, VASP relaxed eight defect structures with PBEsol, and then, with r²SCAN, the best at each charge that the defect held. A relaxation stops, often at its first step in the second functional, once it is predicted to gain under 4 meV more in the first or 8 meV in the second, and that gain is counted. One that runs out of steps may have up to 50 meV left. The size correction (after Kumagai and Oba) uses a static permittivity of 11.9 to 13.0 by axis. Of two sites it is on the one that is lowest at a charge of +2, by 0.09 eV in PBEsol. Its other charges were started only there, and on another site its levels may differ.", "VASP then ran DD-RSH-CAM on three of the defect's structures and on the perfect cell, with the atoms held. Those are the states that were stable in r²SCAN or might become so, and the hybrid hasn't tested any other charge. The valence-band top is the perfect cell's highest level, moved by r²SCAN's step from its k-point to the true top, and the gap of 7.8 eV is DD-RSH-CAM's by our DFT code. DD-RSH-CAM's share of exact exchange falls from 100% at short range to 35% at long range, which is the inverse of the crystal's electronic permittivity, and is half way between at 0.4 Å.", "As the Fermi level rises through the gap, the defect's charge goes from +2 to +1, then 0. (+2/+1) lies 4.32 eV above the valence-band top and 3.49 eV below the conduction-band bottom. (+1/0) lies 4.76 eV above the valence-band top and 3.05 eV below the conduction-band bottom. No negative state was found to be stable in the gap.", "Counting from the valence-band top, the study from r²SCAN's energies, in HSE06's gap of 5.6 eV, has (+2/+1) at 2.71 eV; (+1/0) at 3.24 eV. That puts (+2/+1) 2.90 eV and (+1/0) 2.37 eV below HSE06's conduction-band bottom.", "At a charge of +2, its 2 nearest Al (at first 1.74 Å away) move about 0.25 Å outwards. At a charge of +1, with one unpaired electron and 89% of the atoms' spin on two Al and six O, its 2 nearest Al (at first 1.74 Å away) move about 0.1 Å inwards. At a charge of 0, its 2 nearest Al (at first 1.74 Å away) move about 0.3 Å inwards.", "No run was made at a negative charge, since the search stops where PBEsol shows no level of the defect's own for more electrons, so such a state isn't ruled out.", "Another form of this crystal is 4 meV per atom lower, so this one may be unstable to a distortion that this supercell can't hold."]}, "run_times": {"this_property": ["Our DFT code, r²SCAN DFPT permittivity and Born charges with their ground state (14 atoms, 75 k-points, 75-point k-mesh for the density and further k-points of its own for the field's response): 9 s on 16 vCPUs (AMD EPYC).", "Our DFT code, RPA@r²SCAN dielectric matrix at one q-point with its ground state (14 atoms, 4 k-points, 870 empty bands, 150 eV screening cutoff): 11 s on 16 vCPUs (AMD EPYC).", "Our DFT code, DD-RSH-CAM single point (14 atoms, 48 k-points): 21 s on 16 vCPUs (AMD EPYC).", "Our DFT code, DD-RSH-CAM's screened stand-in single point with band energies (14 atoms, 48 k-points, bands at 3 k-points): 38 s on 16 vCPUs (AMD EPYC).", "Our DFT code, r²SCAN single point (14 atoms, 75 k-points): 8 s on 4 vCPUs (AMD EPYC).", "Our DFT code, HSE06 single point with band energies (14 atoms, 48 k-points, bands at 3 k-points): 36 s on 16 vCPUs (Intel Xeon).", "Our DFT code, r²SCAN single point with band energies (14 atoms, 144 k-points, bands at 4 k-points): 13 s on 4 vCPUs (AMD EPYC).", "Our DFT code, r²SCAN DFPT Γ-point phonons, permittivity and Born charges with their ground state (14 atoms, 75 k-points, 75-point k-mesh for the density and further k-points of its own for the field's response): 22 s on 16 vCPUs (AMD EPYC).", "pydefect, finite-size charge corrections, 9 runs: 2 s each on 4 vCPUs, summing to 18 s.", "Its runs, timed or not, include those on the perfect crystal, and the semilocal search for the defect's structures."]}}